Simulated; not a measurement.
{"formula": "Mn(NH3)2Br2", "space_group": "C2/m", "property": "band gap", "method": {"name": "HSE06, without phonons or spin–orbit coupling", "program": "dft"}, "notes": ["Whether the gap is direct is judged in the zone of the magnetic cell, which is twice as large as the crystal's primitive cell and folds its bands.", "Excitations within a partly filled d shell can absorb light far below this gap.", "The remaining notes are on the crystal's structure and ground state.", "r²SCAN+U+rVV10 can choose the wrong magnetic order, or give one to a crystal that really has none."], "values": {"band_gap_eV": 4.44, "gap_type": "indirect", "least_direct_gap_eV": 4.73, "sizes_of_the_largest_moments_within_atomic_spheres_μB": {"Mn": 4.23}}, "structure": {"cell": {"a": 8.384, "b": 8.329, "c": 3.996, "beta": 90.6}, "sites": [["Mn", "2a", 0, 0, 0], ["N", "4i", 0.2597, 0, 0.0053], ["H", "4i", 0.3084, 0, 0.7732], ["H", "8j", 0.1935, 0.4023, 0.8746], ["Br", "4h", 0, 0.2289, 0.5]], "relaxed_in": "r²SCAN+U+rVV10 (U = 1.7 eV on Mn)", "starting_structure": "a guess, made by putting other elements into another crystal's structure, and relaxing or resizing it with learned potentials"}, "ground_state": {"method": "r²SCAN+U+rVV10", "program": "dft", "energy_above_hull_meV_per_atom": 0, "band_gap_eV": 3.64, "magnetic_order": "antiferromagnetic"}, "notes_on_the_results": {"on_the_method": {"known_error": "We have no test on such salts of divalent manganese, and in our tests on ten ionic halides without moments, to which it gave 4 to 6 eV, HSE06 was 1.1 to 2.6 eV narrower than the measured band gap."}}, "run_times": {"this_property": ["HSE06 single point with band energies (22 atoms, 30 k-points, bands at 4 k-points, spin-polarised): 15 s on 16 vCPUs (AMD EPYC)."]}}